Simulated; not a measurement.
{"material": "amorphous Hf₃₁Al₃₀Ti₂₁Y₁₈ oxide", "nominal_atomic_percent": {"Al": 10.87, "Hf": 11.23, "O": 63.77, "Ti": 7.61, "Y": 6.52}, "how_its_cells_were_made": "The learned potential PET-MAD-S 1.6 cooled 6 melts of about 100 atoms (starting temperature 4000 to 4500 K) at 89 to 98 K/ps, with its pressure corrected to DFT's, to 45% of their starting temperature, and then to 300 K in a few ps. VASP, in r²SCAN+rVV10 without spin, then relaxed each glass's atoms and volume at 0 K. Springs kept the hot anions from pairing. So fast a quench leaves more disorder than a real glass has, and the composition may really crystallise or unmix.", "cell": "Number 4 of 6. One cell's values scatter about the glass's.", "atoms_in_the_cell": {"Al": 12, "Hf": 11, "O": 65, "Ti": 8, "Y": 6}, "structure": {"method": "A learned potential's quench, last relaxed in r²SCAN+rVV10 by our DFT code.", "cubic_cell_side_angstrom": 10.597, "positions_angstrom": {"Al": [[0.88, 0.43, 7.61], [8.45, 5.73, 8.25], [1.93, 8.59, 7.41], [5.24, 3.02, 7.46], [2.48, 3.49, 7.4], [6.99, 8.44, 2.13], [9.91, 2.47, 8.33], [6.44, 2.24, 9.81], [3.58, 7.42, 5.77], [6.2, 5.15, 10.12], [7.91, 1.83, 3.02], [8.19, 3.85, 6.51]], "Hf": [[6.43, 9.97, 10.17], [8.89, 5.63, 3.59], [9.22, 9.01, 8.0], [9.06, 3.5, 0.92], [9.52, 0.39, 0.06], [5.52, 5.28, 5.58], [1.14, 5.84, 1.58], [6.12, 4.14, 2.57], [5.4, 7.82, 8.12], [7.16, 0.95, 6.2], [4.31, 7.13, 1.16]], "O": [[1.57, 7.9, 9.09], [5.48, 7.37, 6.08], [8.18, 3.64, 2.88], [10.15, 9.32, 3.89], [5.13, 6.51, 9.54], [5.8, 3.74, 9.06], [0.57, 5.9, 3.69], [5.5, 0.13, 5.42], [7.7, 0.99, 9.97], [2.79, 1.53, 0.91], [9.39, 4.35, 5.25], [2.61, 10.26, 7.21], [5.33, 7.79, 2.93], [1.94, 10.44, 3.49], [0.34, 9.33, 7.14], [3.03, 8.71, 0.67], [4.84, 9.55, 8.95], [0.36, 2.25, 3.54], [9.56, 7.01, 7.82], [4.43, 3.44, 1.4], [9.11, 7.1, 5.05], [1.68, 7.59, 5.83], [6.57, 3.1, 6.15], [3.19, 2.01, 3.37], [2.83, 6.56, 2.51], [9.22, 4.16, 8.07], [4.7, 10.41, 2.74], [0.85, 0.93, 5.77], [7.28, 8.69, 8.77], [9.97, 9.06, 9.93], [9.79, 0.57, 8.48], [7.19, 9.32, 3.69], [3.58, 8.91, 4.77], [0.32, 5.79, 10.19], [3.65, 5.93, 4.97], [8.21, 9.74, 6.36], [1.54, 3.68, 5.63], [10.03, 2.48, 10.13], [9.68, 5.28, 1.66], [1.59, 10.55, 9.42], [9.02, 2.2, 6.69], [6.9, 5.46, 4.02], [8.04, 9.52, 0.95], [1.59, 3.83, 1.71], [4.28, 4.44, 6.97], [8.19, 7.19, 2.37], [0.6, 0.03, 1.22], [1.01, 2.31, 7.81], [5.86, 8.45, 0.72], [7.82, 5.89, 9.86], [6.2, 2.01, 2.59], [3.67, 2.08, 7.02], [7.16, 3.52, 0.42], [3.0, 3.18, 9.26], [2.85, 5.62, 0.15], [7.27, 5.41, 6.97], [0.59, 7.82, 1.41], [4.87, 3.97, 4.06], [3.47, 7.68, 7.53], [6.06, 1.46, 8.07], [5.24, 1.11, 0.07], [8.99, 1.59, 1.68], [8.19, 1.2, 4.55], [1.65, 5.13, 7.75], [5.74, 5.61, 1.23]], "Ti": [[5.26, 9.28, 4.05], [0.06, 2.43, 5.33], [2.9, 3.4, 0.44], [1.49, 1.19, 2.47], [1.81, 6.09, 9.25], [4.48, 1.47, 2.0], [1.42, 9.18, 0.05], [8.73, 8.86, 4.69]], "Y": [[0.31, 5.87, 6.06], [1.48, 8.29, 3.62], [2.73, 4.29, 3.83], [3.2, 0.62, 5.3], [3.58, 0.79, 8.96], [9.16, 7.31, 0.43]]}}, "density": {"method": "The volume that VASP's r²SCAN+rVV10 gave after the learned potential's quench.", "known_error": "It was 4% from the measured density (root mean square) in 45 oxide glasses and dense films.", "g_per_cm3": 5.92}, "thermal_conductivity": {"method": "Calculated by the harmonic theory of Allen and Feldman, in r²SCAN+rVV10 without spin, by our plane-wave PAW DFT code. That relaxed the cell's atoms again at its volume, to 0.003 eV/Å, and found its force constants by perturbation theory, at 500 eV and Γ. They were interpolated to 4×4×4 wavevectors, with the long-ranged forces of the Born charges. A mode's diffusivity sums its couplings to the others by the heat flux, and we gave that sum's delta function a Gaussian's standard deviation of 1.2 meV, which is four spacings of the lower half of the modes. The modes have Bose–Einstein statistics, and the structure is frozen at every temperature. Anharmonicity, the long free paths of sound waves, any electrons' heat and a film's interfaces are left out.", "known_error": "It usually reads low, and it failed its check on films. For about 55 bulk oxide glasses at room temperature, it gave a median 0.8 of the measured value, and 0.65 to 1.1 for eight in ten. About a quarter of those were measured as diffusivities, which we multiplied by our own heat capacities. For 19 oxide and nitride films the median was 0.8 too, but that range was 0.5 to 1.6, and it predicted the changes between one laboratory's films no better than assuming none. In–Zn and In–Ga–Zn oxides read 0.45 to 0.75, and no oxide of Hf or Zr could be checked. Other temperatures are nearly unchecked, and the cold values can be much lower still, as Si₃N₄'s was at 100 K.", "at_300_k_w_per_m_k": 0.951, "along_x_y_and_z_at_300_k_w_per_m_k": [0.992, 0.938, 0.921], "by_temperature_w_per_m_k": {"100 K": 0.418, "150 K": 0.61, "200 K": 0.759, "250 K": 0.87, "300 K": 0.951, "400 K": 1.05, "500 K": 1.11, "600 K": 1.15}}, "dielectric_response": {"method": "Perturbation theory in r²SCAN+rVV10 by our DFT code, on a shifted 2×2×2 mesh, with the ions' part from the harmonic modes at Γ. One soft mode can dominate that part in a cell.", "known_error": "These weren't themselves checked against measurements. In 356 oxide cells both constants were a median 2% above those of a method in VASP, whose static constant erred by about 25% against measured oxides. That one was 1.6 to 1.8 times too high for five of nine films with much La or Zr, and only 0.4 to 0.6 of the four highest measured constants, those of Nb₂O₅, SrTa₂O₆, LaLuO₃ and a bismuth borate.", "electronic_dielectric_constant": 4.08, "static_dielectric_constant": 18.9, "mean_born_charges_e": {"Al": 3.0, "Hf": 4.9, "O": -2.3, "Ti": 4.52, "Y": 3.94}}, "run_times": ["r²SCAN+rVV10 relaxation, perturbation theory with a field and Allen–Feldman sums in our DFT code (102 atoms): 364 s on 16 vCPUs (AMD EPYC)."]}